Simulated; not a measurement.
{"material": "amorphous SiO₂/largely crystalline HfO₂ with an oxide layer of 75% Al and 25% Ge", "family": "dipole layers between amorphous silica and largely crystalline hafnia", "design": {"dopant": "Ge", "codopant": "Al", "share": 75}, "added_cations_1e14_per_cm2": {"Al": 5.44, "Ge": 1.81}, "method": "Learned potentials made this structure. NEP89 quenched the two films, and PET-MAD relaxed them, and then, with every mass set to 25 u, melted the middle of the stack at 5000 K, held it at 3200 K for 4.5 ps, cooled it to 1400 K in 9 ps and then to 100 K, and relaxed it. r²SCAN at 500 eV (PAW, Γ point, dipole correction) then relaxed it for up to 12 steps, towards 0.12 eV/Å. Atoms tagged 0 stayed where the potentials put them, and those tagged 2 moved as one body. The undoped stacks' and crystalline oxides' values were calculated beforehand in the DFT code, with the same PAW files. A threshold shift is the vacuum step of a blank, which is the same stack with a layer of HfO₂, less this stack's.", "check_against_measurements": "This method missed its check: for six elements, differences between mean shifts were 0.32 V off, where 0.25 was allowed and predicting no change gives 0.44. That supports a large change's direction, and not its size. The other quantities are unchecked. Measured with Al alone, in other stacks: +40 mV for each 10¹⁴/cm² (Suarez-Segovia et al., IEEE Electron Device Letters), and +0.12 V for 0.56 nm of its oxide (Zheng et al., IEEE Transactions on Electron Devices, 2022). No measured shift was compared for Ge.", "limits": "There is no silicon channel, gate metal or fixed charge, and the layer was put at the interface by hand. The potentials have no explicit long-range electrostatics. PET-MAD's energies favour large dipoles more than r²SCAN's do, so it probably exaggerates differences between layers. The slab's free faces can set its gap. The melt's height is fixed by an assumed volume for each oxide, which the added thickness mostly repeats.", "note": "This is one small glass. Its step scatters from glass to glass by 0.6 to 1.2 V, depending on the layer, so only the mean of many is a prediction. A state's shares are as the DFT code divides it among the atoms, and another division would give other shares.", "zero_of_the_shifts": "The blank only adds HfO₂ to HfO₂, which should shift nothing, yet its vacuum step lies 0.26 ± 0.05 V from that of the stack with no layer, for an unknown cause. So the zero of these shifts is unsure by about that much, and those from the blank were mostly more negative than the measured ones.", "threshold_shift_of_all_cells_V": {"mean": 0.224, "standard_error": 0.083, "cells": 125, "mean_from_the_stack_with_no_layer": 0.476}, "r2SCAN": {"vacuum_step_hafnia_less_silica_eV": -2.884, "slab_gap_eV": 1.975, "highest_filled_state_shares": {"Si": 0.08, "O": 0.92, "Hf": 0.0, "Al": 0.0, "Ge": 0.0}, "lowest_empty_state_shares": {"Si": 0.0, "O": 0.4, "Hf": 0.58, "Al": 0.0, "Ge": 0.02}, "threshold_shift_V": 0.742, "largest_force_left_eV_per_angstrom": 0.12, "dopants": {"Al": {"effective_coordination_number": 3.94, "oxygen_bond_angstrom": 1.776, "share_of_its_oxygens_on_Si": 0.52, "share_of_its_oxygens_on_Hf": 0.68}, "Ge": {"effective_coordination_number": 3.93, "oxygen_bond_angstrom": 1.759, "share_of_its_oxygens_on_Si": 0.12, "share_of_its_oxygens_on_Hf": 0.75}}, "Si_O_Si_bridges": 37, "oxygens_on_one_Si": 22, "O_O_bonds": 0}, "structure_from_the_learned_potentials": {"cell_angstrom": [10.5, 10.5, 29.0], "elements": "Si Si O O O Si O Si Si O O Si O O Si O O O O O O Si O O Si Si Si Si O O O Si O O O O Si O Si O O O O O Si O O O Si O O Si O Si O O Si O O O Si O Si O O O O O Si O Si O Hf O Hf O O O O O O O O O Hf Hf Hf Hf O O O O O O O Hf Hf Hf O O O O O Hf Hf O O O O Hf O Hf O O O Hf O Hf Hf O Hf O O Hf O O O O Hf Hf Hf O Hf O O O O O Hf O Hf O O O O Al Al O O O O O Al Ge O Ge O Al Al O O O O Al O", "tags": "110100111011100001001011010000100110001000000011011111000101111100111011111111111121212121222112112221222221222212122122121212212121112121111222111111111111111111111", "positions_angstrom": [[10.185, 7.14, 10.743], [5.599, 7.425, 9.593], [6.332, 1.3, 5.335], [10.091, 6.33, 9.451], [5.314, 8.679, 8.542], [4.929, 1.329, 6.188], [4.181, 1.611, 12.557], [7.397, 3.502, 10.535], [2.565, 9.199, 14.955], [9.841, 3.925, 7.062], [6.073, 2.568, 10.434], [8.745, 0.094, 13.095], [0.804, 2.891, 11.502], [1.359, 10.039, 5.581], [8.41, 9.022, 7.529], [3.289, 8.158, 5.762], [5.456, 6.79, 6.558], [7.056, 4.796, 11.422], [3.045, 9.826, 7.774], [9.927, 9.384, 7.1], [4.381, 6.467, 10.104], [8.284, 3.799, 7.524], [9.864, 0.789, 10.162], [2.838, 0.247, 14.523], [10.483, 0.13, 6.227], [8.752, 8.911, 15.48], [7.74, 1.018, 6.109], [6.879, 6.454, 7.253], [4.402, 2.863, 6.269], [0.426, 1.409, 7.097], [9.997, 1.051, 12.767], [3.821, 6.833, 6.541], [3.861, 0.31, 5.498], [5.095, 1.492, 15.1], [8.987, 6.909, 11.967], [8.003, 7.577, 6.924], [0.567, 2.962, 7.488], [3.082, 6.84, 8.019], [9.985, 1.93, 11.362], [7.867, 2.301, 7.096], [8.279, 9.181, 9.121], [9.19, 0.723, 5.356], [6.716, 6.516, 8.872], [3.444, 5.372, 5.914], [4.472, 10.071, 8.548], [1.948, 3.514, 6.914], [7.792, 0.752, 14.213], [4.549, 0.029, 10.208], [2.856, 9.693, 6.144], [2.165, 8.981, 16.502], [8.598, 2.736, 11.354], [3.29, 5.696, 9.194], [5.952, 8.299, 10.891], [8.037, 4.934, 15.451], [8.104, 3.951, 9.115], [0.556, 2.949, 9.106], [3.469, 4.04, 6.864], [0.9, 6.935, 11.912], [7.447, 10.14, 6.891], [9.221, 9.166, 13.881], [3.752, 1.565, 14.1], [3.406, 8.647, 11.682], [1.71, 3.347, 10.198], [2.132, 4.953, 10.06], [3.98, 4.497, 8.369], [5.157, 0.792, 7.722], [3.066, 2.495, 10.136], [8.148, 10.07, 11.677], [4.821, 9.34, 11.449], [7.414, 4.981, 6.828], [9.121, 9.85, 10.353], [10.268, 8.784, 10.714], [7.853, 6.887, 19.596], [9.57, 7.493, 15.636], [7.479, 1.264, 19.403], [6.773, 0.409, 17.514], [9.177, 0.186, 19.298], [7.436, 2.806, 17.904], [3.552, 2.618, 17.937], [5.074, 7.725, 17.2], [5.771, 2.732, 19.875], [9.253, 2.623, 19.965], [2.403, 9.574, 23.657], [5.931, 0.14, 19.88], [2.401, 2.89, 22.131], [10.233, 7.188, 13.621], [5.901, 8.139, 22.137], [9.823, 9.054, 18.228], [4.151, 6.736, 21.651], [9.398, 9.966, 16.493], [9.403, 9.57, 23.661], [7.651, 9.258, 21.844], [2.401, 1.514, 23.604], [9.576, 7.97, 20.029], [3.886, 8.312, 14.649], [4.153, 0.225, 23.228], [2.703, 4.885, 14.606], [9.182, 3.977, 18.413], [2.402, 6.765, 23.606], [0.652, 9.258, 21.841], [0.654, 6.737, 21.65], [0.583, 2.916, 18.168], [0.651, 4.008, 21.838], [5.902, 2.891, 22.131], [7.653, 0.224, 23.23], [2.399, 4.323, 23.658], [7.65, 6.738, 21.65], [2.338, 2.011, 20.063], [4.15, 1.487, 21.647], [7.652, 5.474, 23.23], [0.654, 1.486, 21.645], [9.402, 2.89, 22.131], [9.747, 5.47, 19.482], [5.903, 4.319, 23.66], [7.886, 8.287, 18.11], [4.151, 5.474, 23.232], [7.653, 1.486, 21.646], [5.755, 8.427, 14.164], [0.652, 5.474, 23.229], [9.402, 6.761, 23.604], [0.476, 1.384, 19.562], [4.152, 4.008, 21.843], [1.77, 4.866, 16.689], [9.402, 8.14, 22.135], [6.124, 7.9, 19.934], [4.155, 9.26, 21.84], [9.402, 1.51, 23.6], [0.434, 7.21, 17.796], [2.403, 8.141, 22.134], [5.913, 9.151, 18.331], [0.653, 0.225, 23.227], [3.943, 10.094, 18.466], [4.148, 1.364, 19.476], [1.064, 10.206, 18.627], [5.901, 9.568, 23.665], [9.359, 4.917, 16.54], [9.402, 4.321, 23.658], [2.173, 4.884, 19.38], [6.891, 1.577, 15.75], [3.055, 5.928, 13.043], [1.04, 6.465, 19.618], [5.903, 1.508, 23.598], [7.652, 4.008, 21.841], [5.899, 6.76, 23.606], [1.516, 8.419, 13.897], [2.469, 9.153, 18.227], [7.588, 5.937, 12.539], [0.806, 5.865, 14.685], [8.577, 5.541, 14.038], [6.353, 6.88, 13.288], [7.485, 3.432, 15.322], [2.28, 8.052, 19.666], [4.521, 1.928, 10.888], [2.245, 3.787, 18.018], [5.514, 9.826, 12.813], [5.278, 6.058, 16.733], [2.947, 2.94, 14.444], [6.146, 3.927, 18.625], [0.275, 6.102, 16.371], [4.325, 5.552, 15.423], [7.15, 8.895, 15.508], [4.921, 4.935, 18.007], [7.415, 5.04, 19.006], [2.49, 7.478, 12.556], [6.97, 5.893, 16.214]]}, "structure_after_r2SCAN": {"cell_angstrom": [10.5, 10.5, 29.0], "elements": "Si Si O O O Si O Si Si O O Si O O Si O O O O O O Si O O Si Si Si Si O O O Si O O O O Si O Si O O O O O Si O O O Si O O Si O Si O O Si O O O Si O Si O O O O O Si O Si O Hf O Hf O O O O O O O O O Hf Hf Hf Hf O O O O O O O Hf Hf Hf O O O O O Hf Hf O O O O Hf O Hf O O O Hf O Hf Hf O Hf O O Hf O O O O Hf Hf Hf O Hf O O O O O Hf O Hf O O O O Al Al O O O O O Al Ge O Ge O Al Al O O O O Al O", "tags": "110100111011100001001011010000100110001000000011011111000101111100111011111111111121212121222112112221222221222212122122121212212121112121111222111111111111111111111", "positions_angstrom": [[10.268, 7.17, 10.716], [5.605, 7.427, 9.588], [6.332, 1.3, 5.335], [10.179, 6.348, 9.442], [5.314, 8.679, 8.542], [4.929, 1.329, 6.188], [4.209, 1.62, 12.556], [7.399, 3.531, 10.536], [2.678, 9.193, 14.973], [9.841, 3.925, 7.062], [6.063, 2.614, 10.449], [8.817, 0.082, 13.085], [0.788, 2.93, 11.497], [1.359, 10.039, 5.581], [8.41, 9.022, 7.529], [3.289, 8.158, 5.762], [5.456, 6.79, 6.558], [7.088, 4.838, 11.421], [3.045, 9.826, 7.774], [9.927, 9.384, 7.1], [4.381, 6.478, 10.11], [8.284, 3.799, 7.524], [9.837, 0.815, 10.154], [2.909, 0.252, 14.548], [10.483, 0.13, 6.227], [8.866, 8.906, 15.485], [7.74, 1.018, 6.109], [6.879, 6.454, 7.253], [4.402, 2.863, 6.269], [0.426, 1.409, 7.097], [10.036, 1.067, 12.75], [3.821, 6.833, 6.541], [3.861, 0.31, 5.498], [5.183, 1.471, 15.085], [9.095, 6.906, 11.965], [8.003, 7.577, 6.924], [0.567, 2.962, 7.488], [3.082, 6.84, 8.019], [9.979, 1.959, 11.348], [7.867, 2.301, 7.096], [8.279, 9.181, 9.121], [9.19, 0.723, 5.356], [6.716, 6.516, 8.872], [3.444, 5.372, 5.914], [4.472, 10.071, 8.548], [1.948, 3.514, 6.914], [7.865, 0.717, 14.222], [4.577, 0.048, 10.204], [2.856, 9.693, 6.144], [2.266, 8.975, 16.524], [8.583, 2.749, 11.374], [3.295, 5.702, 9.19], [5.988, 8.303, 10.882], [8.14, 4.925, 15.444], [8.104, 3.951, 9.115], [0.556, 2.949, 9.106], [3.469, 4.04, 6.864], [0.995, 6.999, 11.889], [7.447, 10.14, 6.891], [9.331, 9.173, 13.889], [3.82, 1.563, 14.106], [3.478, 8.689, 11.715], [1.706, 3.359, 10.194], [2.144, 4.957, 10.066], [3.98, 4.497, 8.369], [5.157, 0.792, 7.722], [3.051, 2.488, 10.148], [8.194, 10.038, 11.693], [4.888, 9.372, 11.436], [7.414, 4.981, 6.828], [9.139, 9.855, 10.336], [10.308, 8.815, 10.695], [7.996, 6.859, 19.592], [9.675, 7.484, 15.628], [7.615, 1.236, 19.391], [6.87, 0.413, 17.52], [9.319, 0.177, 19.286], [7.593, 2.794, 17.906], [3.65, 2.572, 17.926], [5.176, 7.674, 17.287], [5.911, 2.704, 19.863], [9.399, 2.604, 19.97], [2.548, 9.524, 23.657], [6.085, 0.106, 19.896], [2.546, 2.84, 22.131], [10.338, 7.19, 13.597], [6.045, 8.088, 22.137], [9.96, 9.046, 18.224], [4.296, 6.685, 21.651], [9.538, 9.947, 16.5], [9.547, 9.52, 23.662], [7.795, 9.207, 21.844], [2.545, 1.463, 23.604], [9.72, 7.941, 20.033], [4.038, 8.352, 14.712], [4.298, 0.174, 23.228], [2.796, 4.891, 14.591], [9.309, 3.954, 18.404], [2.546, 6.714, 23.606], [0.796, 9.207, 21.841], [0.799, 6.686, 21.65], [0.711, 2.888, 18.157], [0.796, 3.957, 21.838], [6.046, 2.84, 22.131], [7.797, 0.173, 23.23], [2.544, 4.272, 23.658], [7.794, 6.687, 21.65], [2.481, 2.002, 20.074], [4.295, 1.436, 21.647], [7.796, 5.423, 23.23], [0.798, 1.435, 21.646], [9.546, 2.839, 22.131], [9.868, 5.445, 19.482], [6.047, 4.268, 23.66], [8.023, 8.264, 18.121], [4.296, 5.424, 23.232], [7.797, 1.435, 21.647], [5.879, 8.5, 14.141], [0.797, 5.423, 23.229], [9.546, 6.71, 23.604], [0.62, 1.369, 19.554], [4.296, 3.958, 21.843], [1.869, 4.858, 16.675], [9.546, 8.089, 22.135], [6.276, 7.876, 19.954], [4.299, 9.21, 21.84], [9.546, 1.459, 23.6], [0.541, 7.183, 17.793], [2.547, 8.09, 22.134], [6.049, 9.12, 18.343], [0.797, 0.174, 23.227], [4.075, 10.064, 18.494], [4.283, 1.346, 19.463], [1.207, 10.174, 18.665], [6.046, 9.518, 23.665], [9.464, 4.903, 16.534], [9.547, 4.27, 23.658], [2.281, 4.857, 19.356], [6.974, 1.576, 15.734], [3.139, 5.924, 13.025], [1.16, 6.444, 19.608], [6.047, 1.458, 23.598], [7.797, 3.958, 21.841], [6.043, 6.709, 23.606], [1.643, 8.399, 13.921], [2.608, 9.124, 18.238], [7.685, 5.955, 12.525], [0.9, 5.858, 14.67], [8.671, 5.526, 14.029], [6.51, 6.954, 13.303], [7.586, 3.42, 15.32], [2.413, 8.017, 19.679], [4.522, 1.946, 10.878], [2.36, 3.768, 17.982], [5.599, 9.878, 12.786], [5.384, 6.038, 16.725], [3.047, 2.941, 14.494], [6.283, 3.901, 18.612], [0.371, 6.101, 16.349], [4.399, 5.597, 15.416], [7.263, 8.895, 15.541], [5.044, 4.852, 17.949], [7.537, 5.014, 19.022], [2.586, 7.48, 12.539], [7.076, 5.879, 16.216]]}, "run_times": ["melt and quench of 2 cells with the learned potential PET-MAD, 64 runs (165 atoms): 2,256 to 6,742 s each on 4 vCPUs (AMD EPYC, Intel Xeon).", "r²SCAN relaxation, 128 runs (165 atoms): 96 to 715 s each on 16 vCPUs (AMD EPYC, Intel Xeon).", "HSE06 single point, 4 runs (165 atoms): 383 to 537 s each on 16 vCPUs (AMD EPYC)."]}